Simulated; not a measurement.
{"formula": "MgCrRh2", "space_group": "P4/mmm", "property": "magnetic moments under pressure", "method": {"name": "r²SCAN, from cells of slightly less and more volume with the shape and atoms relaxed, at 0 K", "program": "dft", "known_error": "In our tests of r²SCAN on three strongly magnetic metals, the net moment's fall with pressure was within 12% of the measured one in two of them, but three times too small in YFe₂, and in 29 crystals whose d ln m/d ln V was 1 or more, another meta-GGA found no magnetic order in half, and typically differed by a factor of two in the rest."}, "notes": ["The remaining notes are on the crystal's structure and ground state.", "r²SCAN puts the magnetic metals Cr, Fe and Co too low in energy beside many of their compounds, so one that has been made can seem unstable, most of all where that element is among its competing phases.", "r²SCAN can give a metal moments that are too large, or that the real one lacks, and can choose the wrong order."], "structure": {"cell": {"a": 3.038, "c": 6.148}, "sites": [["Mg", "1a", 0, 0, 0], ["Cr", "1b", 0, 0, 0.5], ["Rh", "2h", 0.5, 0.5, 0.2654]], "relaxed_in": "r²SCAN", "starting_structure": "a calculated one from the Alexandria database"}, "values": {"log_moment_slope_with_log_volume": 0.8, "hydrostatic_bulk_modulus_GPa": 154}, "ground_state": {"method": "r²SCAN", "program": "dft", "energy_above_hull_meV_per_atom": 3, "magnetic_order": "antiferromagnetic"}, "notes_on_the_results": {"notes": ["With 2% less and more volume (steps of 0.02 in ln V), and the shape and atoms relaxed, in the same magnetic order, the pressure changes by +3.23 and −2.92 GPa, which is a bulk modulus of 154 GPa. Each 1% of volume changes a by 0.30% and c by 0.40%.", "The integral of the spin density's size, which is 0.81 μB per atom, changes by −1.60% when squeezed and by +1.59% when stretched, so d ln m/d ln V is 0.80."]}, "run_times": {"this_property": ["r²SCAN relaxation in a fixed cell, 6 runs (8 atoms, 704 k-points, spin-polarised): from 11 s (1 step) to 59 s (3 steps) on 16 vCPUs, summing to 2.1 min."]}}